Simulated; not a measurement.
{"material": "PdZn", "structure_type": "space group P4/mmm", "space_group": "P4/mmm (123)", "method": "Plane-wave PAW DFT, on a perfect, fully ordered crystal. r²SCAN, PBEsol and RPBE each relaxed it at 0 K within its space group, and searched its primitive cell for a lower electronic or magnetic state. Each keeps its own lattice. The main method is r²SCAN, whose lattice and moments any further method takes, with no such search. Spin–orbit coupling is left out unless it's named. The linearised Boltzmann equation was solved with harmonic phonons and their couplings from density-functional perturbation theory. It leaves out thermal expansion, anharmonicity, defects, and scattering by other electrons or by spins. A mean resistivity is that of the mean conductivity. A mean free path is the Fermi surface's ρλ over the resistivity, unless it's weighted by the current.", "lab_check": "This method missed its lab check. At room temperature the main method differed from the measured phonon-limited resistivities of 10 compounds by a factor of 1.6 on average (7 too low). Studies of one compound can differ by 70%. It differed from 16 less certain values, most of which include defects' resistance, by a factor of 1.9 on average (15 too low).", "conventional_cell_by_method": {"r²SCAN": {"a_A": 2.8838, "c_A": 3.3491}, "PBEsol": {"a_A": 2.8604, "c_A": 3.3501}, "RPBE": {"a_A": 2.9376, "c_A": 3.4502}}, "primitive_cell_in_r²SCAN": {"vectors_A": [[2.8838, 0.0, 0.0], [0.0, 2.8838, 0.0], [0.0, 0.0, 3.3491]], "fractional_sites": [["Pd", 0.0, 0.0, 0.0], ["Zn", 0.5, 0.5, 0.5]]}, "by_method": {"r²SCAN": {"resistivity_uohm_cm": {"295 K": {"along a": 4.92, "along c": 2.62, "mean": 3.81}, "373 K": {"along a": 6.3, "along c": 3.35, "mean": 4.87}, "673 K": {"along a": 11.5, "along c": 6.13, "mean": 8.91}}, "at_295_K": {"mean_free_path_nm": {"along a": 29.7, "along c": 27.7}, "current_weighted_mean_free_path_nm": {"along a": 32.4, "along c": 30.4}}, "on_the_0_K_Fermi_surface": {"electron_phonon_coupling": 0.177, "transport_coupling": {"along a": 0.178, "along c": 0.212}, "log_mean_phonon_meV": 13.2, "squared_plasma_energy_eV2": {"along a": 40.7, "along c": 84.2}}}, "PBEsol": {"resistivity_uohm_cm": {"295 K": {"along a": 4.66, "along c": 2.46, "mean": 3.59}, "373 K": {"along a": 5.97, "along c": 3.14, "mean": 4.59}, "673 K": {"along a": 10.9, "along c": 5.76, "mean": 8.41}}, "at_295_K": {"mean_free_path_nm": {"along a": 31.5, "along c": 29.0}, "current_weighted_mean_free_path_nm": {"along a": 34.2, "along c": 31.9}}, "on_the_0_K_Fermi_surface": {"electron_phonon_coupling": 0.163, "transport_coupling": {"along a": 0.163, "along c": 0.197}, "log_mean_phonon_meV": 13.4, "squared_plasma_energy_eV2": {"along a": 39.1, "along c": 81.8}}}, "RPBE": {"resistivity_uohm_cm": {"295 K": {"along a": 5.5, "along c": 2.79, "mean": 4.15}, "373 K": {"along a": 7.03, "along c": 3.56, "mean": 5.31}, "673 K": {"along a": 12.9, "along c": 6.53, "mean": 9.72}}, "at_295_K": {"mean_free_path_nm": {"along a": 27.9, "along c": 27.3}, "current_weighted_mean_free_path_nm": {"along a": 30.5, "along c": 29.2}}, "on_the_0_K_Fermi_surface": {"electron_phonon_coupling": 0.174, "transport_coupling": {"along a": 0.175, "along c": 0.195}, "log_mean_phonon_meV": 12.5, "squared_plasma_energy_eV2": {"along a": 36.0, "along c": 74.6}}}, "r²SCAN with spin–orbit coupling": {"resistivity_uohm_cm": {"295 K": {"along a": 4.98, "along c": 2.66, "mean": 3.86}, "373 K": {"along a": 6.38, "along c": 3.4, "mean": 4.94}, "673 K": {"along a": 11.7, "along c": 6.23, "mean": 9.04}}, "at_295_K": {"mean_free_path_nm": {"along a": 29.5, "along c": 27.3}, "current_weighted_mean_free_path_nm": {"along a": 32.1, "along c": 30.1}}, "on_the_0_K_Fermi_surface": {"electron_phonon_coupling": 0.178, "transport_coupling": {"along a": 0.178, "along c": 0.214}, "log_mean_phonon_meV": 13.2, "squared_plasma_energy_eV2": {"along a": 40.3, "along c": 83.5}}}}, "mean_resistivity_at_295_K": {"range_across_methods_as_percent_of_their_mean": 15.0, "over_copper's_in_the_same_functional": {"r²SCAN": 2.3, "PBEsol": 2.21, "RPBE": 2.23, "r²SCAN with spin–orbit coupling": 2.33}}, "convergence_in_r²SCAN_at_295_K": {"meshes": {"electrons": [20, 20, 16], "phonons": [5, 5, 4], "scattering": [20, 20, 16]}, "compared_with": {"electrons": [28, 28, 24], "phonons": [7, 7, 6], "scattering": [28, 28, 24]}, "largest_change_of_the_resistivity_along_an_axis_percent": 0.1}, "run_times": ["r²SCAN relaxation of the crystal, with a search for lower electronic states, in the DFT code (2 atoms): 34 s on 32 vCPUs (Intel Xeon).", "PBEsol relaxation of the crystal, with a search for lower electronic states, in the DFT code (2 atoms): 20 s on 32 vCPUs (AMD EPYC).", "RPBE relaxation of the crystal, with a search for lower electronic states, in the DFT code (2 atoms): 29 s on 32 vCPUs (AMD EPYC 9755).", "r²SCAN phonons and phonon-limited resistivity, in the DFT code, 3 runs (2 atoms): 35 to 138 s each on one H100.", "PBEsol phonons and phonon-limited resistivity, in the DFT code, 2 runs (2 atoms): 148 to 250 s each on 32 vCPUs (AMD EPYC, AMD EPYC 9755).", "RPBE phonons and phonon-limited resistivity, in the DFT code (2 atoms): 141 s on 32 vCPUs (AMD EPYC).", "r²SCAN with spin–orbit coupling phonons and phonon-limited resistivity, in the DFT code (2 atoms): 79 s on one H100.", "RPBE phonons and phonon-limited resistivity, in the DFT code (2 atoms): 41 s on one H100.", "r²SCAN with spin–orbit coupling phonons and phonon-limited resistivity, in the DFT code (2 atoms): 1,601 s on 32 vCPUs (AMD EPYC 9755)."]}